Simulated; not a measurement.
{"formula": "Ca2AgScTe4", "space_group": "P2/m", "property": "lattice thermal conductivity", "of": {"temperature_K": 300}, "method": {"name": "harmonic phonons by finite displacements in r²SCAN+rVV10", "program": "Our DFT code for the forces and phonopy 4.13 for the interpolation, with our own scripts for the force constants and sums", "known_error": "In our tests of r²SCAN, 11 of 136 crystals with a measured structure had an imaginary mode, and in 7 crystals whose lowest mode was at 20i to 73i cm⁻¹, VASP's lay within 9 cm⁻¹ of it."}, "notes": ["Wavevectors q are in the reciprocal axes of the conventional cell.", "The values leave out spin–orbit coupling.", "The remaining notes are on the crystal's structure and ground state.", "r²SCAN+rVV10 puts Cu's and Ag's filled d levels too high, so such a compound's gap is typically 0.6 to 1.1 eV too narrow, and can close."], "caution": "Some of these results are doubtful; see the notes after them.", "values": {"conductivity_W_per_m_K": null}, "structure": {"cell": {"a": 7.472, "b": 4.34, "c": 7.593, "beta": 109.66}, "sites": [["Ag", "1a", 0, 0, 0], ["Ca", "1e", 0.5, 0.5, 0], ["Ca", "1g", 0.5, 0, 0.5], ["Sc", "1f", 0, 0.5, 0.5], ["Te", "2m", 0.2332, 0, 0.7359], ["Te", "2n", 0.2293, 0.5, 0.2503]], "relaxed_in": "r²SCAN+rVV10", "starting_structure": "a calculated one from the Alexandria database"}, "ground_state": {"method": "r²SCAN+rVV10", "program": "our DFT code", "energy_above_hull_meV_per_atom": 85, "magnetic_order": "none"}, "notes_on_the_results": {"notes": ["No conductivity was calculated, since the Boltzmann equation needs every phonon to be real.", "There are imaginary modes at 1 of the 8 wavevectors that were calculated. The lowest calculated mode is 9i cm⁻¹ at q = (1/2, 1/2, 1/2). It has 78% of its kinetic energy on Ag and 18% on Te. Ag moves furthest. So the crystal would probably distort at 0 K, unless zero-point motion prevents it. Heat can make such a structure stable, which harmonic phonons can't show."]}, "run_times": {"this_property": ["Our DFT code, r²SCAN+rVV10 single point, 78 runs: from 17 s (8 atoms, 256 k-points) to 84 s (16 atoms, 128 k-points) on 16 vCPUs, summing to 51 min.", "Our DFT code, r²SCAN DFPT permittivity and Born charges with their ground state (8 atoms, 168 k-points, further k-points of its own for the field's response): 77 s on 16 vCPUs (Intel Xeon).", "phonopy, phonon spectrum and thermal properties from given force constants (8 atoms): 1 s on 4 vCPUs (AMD EPYC).", "phonopy, phonon density of states from given force constants (8 atoms): 1 s on 4 vCPUs (AMD EPYC).", "Together these used 14 vCPU-hours."]}}